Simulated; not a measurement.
{"formula": "LaRu2B2", "space_group": "I4/mmm", "property": "electric field gradients and quadrupole couplings", "method": {"name": "r²SCAN", "program": "dft", "known_error": "In our tests on 74 crystals, 83 quadrupole couplings of various elements lay typically 10% from the measured ones, and within 25% four times in five, though small ones can be far off."}, "notes": ["The gradients are for atoms at rest. Vzz is the tensor's principal value of largest size. A coupling is the size of eQVzz/h, for the isotope's tabulated quadrupole moment Q (Stone, IAEA, INDC(NDS)-0833, 2021)."], "caution": "Some of these results are doubtful; see the notes after them.", "structure": {"cell": {"a": 4.031, "c": 9.898}, "sites": [["La", "2a", 0, 0, 0], ["Ru", "4d", 0, 0.5, 0.25], ["B", "4e", 0, 0, 0.3123]], "relaxed_in": "r²SCAN", "starting_structure": "a calculated one from the Alexandria database"}, "values": {"sites": {"La": {"Vzz_1e21_V_per_m2": -28.0, "asymmetry": 0.0, "isotope": "139La", "quadrupole_coupling_size_MHz": 139, "highest_NQR_line_MHz": 29.8}, "Ru": {"Vzz_1e21_V_per_m2": 15.7, "asymmetry": 0.0, "isotope": "101Ru", "quadrupole_coupling_size_MHz": 175, "highest_NQR_line_MHz": 52.5}, "B": {"Vzz_1e21_V_per_m2": 1.56, "asymmetry": 0.0, "Vzz_axis": "along c", "isotope": "11B", "quadrupole_coupling_size_MHz": 1.53, "highest_NQR_line_MHz": 0.766}}}, "ground_state": {"method": "r²SCAN", "program": "dft", "energy_above_hull_meV_per_atom": 63, "magnetic_order": "none"}, "notes_on_the_results": {"notes": ["By Löwdin's projections, B's p orbital along the axis of Vzz holds 0.70 electrons, and the two across it 0.87 each on average. These counts move charge from anions to cations, so they compare only between sites with like neighbours, and to about 0.03 electron. In our tests an imbalance of under 0.2 electron followed the gradient poorly.", "At La and Ru, a coarser mesh of k-points may change the gradient by up to a quarter, or by 0.04 × 10²¹ V/m² where it is small.", "The remaining notes are on the crystal's structure and ground state.", "The crystal lies 63 meV per atom above another structure of this formula, one built by analogy with a form of PrRu₂B₂, in space group Fddd."]}, "run_times": {"this_property": ["r²SCAN single point with electric field gradients, 2 runs (5 atoms): 17 s (2,304 k-points) and 28 s (4,800 k-points) on 4 vCPUs (Intel Xeon).", "r²SCAN single point (5 atoms, 1,125 k-points): 14 s on 4 vCPUs (Intel Xeon).", "Together these used 3.9 vCPU-minutes."]}}